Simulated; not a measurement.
{"formula": "Li2CuFeO4", "space_group": "P2/m", "property": "electric field gradients and quadrupole couplings", "method": {"name": "r²SCAN+U (U = 3 eV on Cu and 2.5 eV on Fe)", "program": "dft", "known_error": "In our tests on 74 crystals, none a known magnet or with a U, 83 quadrupole couplings lay typically 10% from the measured ones, but small ones can be far off, and in four salts with nearly degenerate d orbitals Fe's Mössbauer splittings were mostly 1.6 to 3 times too large."}, "notes": ["The gradients are for atoms at rest. Vzz is the tensor's principal value of largest size. A coupling is the size of eQVzz/h, for the isotope's tabulated quadrupole moment Q (Stone, IAEA, INDC(NDS)-0833, 2021). A site's number counts its element's sites in the structure's order.", "The gradients are those of the magnetic state, whose order, uneven filling of the orbitals or slight distortion can give a site a gradient or an asymmetry that the structure's symmetry forbids. Where it makes a site's atoms differ, the largest is given. An NQR line leaves out the hyperfine field of that order, which would split it.", "The remaining notes are on the crystal's structure and ground state.", "In our tests on ten oxides and oxychlorides of divalent Cu, the gap in r²SCAN with a U missed measured ones by 0.4 eV on average, and was from 1.0 too narrow to 0.4 too wide.", "r²SCAN+U can choose the wrong magnetic order, or give one to a crystal that really has none.", "Where Cu is beyond divalent, the gap and the moments can be false: r²SCAN with a U gave both to LaCuO₃, whose films are paramagnetic metals (Wang et al., arXiv:2504.07369, 2025)."], "caution": "Some of these results are doubtful; see the notes after them.", "structure": {"cell": {"a": 5.039, "b": 2.925, "c": 5.097, "beta": 109.34}, "sites": [["Li", "1a", 0, 0, 0], ["Li", "1e", 0.5, 0.5, 0], ["Cu", "1f", 0, 0.5, 0.5], ["Fe", "1g", 0.5, 0, 0.5], ["O", "2m", 0.2399, 0, 0.7302], ["O", "2n", 0.2548, 0.5, 0.2672]], "relaxed_in": "r²SCAN+U (U = 3 eV on Cu and 2.5 eV on Fe)", "starting_structure": "a calculated one from the Alexandria database"}, "values": {"sites": {"Li1": {"Vzz_1e21_V_per_m2": 0.033, "asymmetry": 0.54, "isotope": "7Li", "quadrupole_coupling_size_MHz": 0.032, "highest_NQR_line_MHz": 0.017}, "Li2": {"Vzz_1e21_V_per_m2": 0.043, "asymmetry": 0.94, "isotope": "7Li", "quadrupole_coupling_size_MHz": 0.042, "highest_NQR_line_MHz": 0.024}, "Cu": {"Vzz_1e21_V_per_m2": -1.33, "asymmetry": 0.4, "Vzz_axis": "at 78° to its shortest bond (to O)", "isotope": "63Cu", "quadrupole_coupling_size_MHz": 7.07, "highest_NQR_line_MHz": 3.63}, "Fe": {"Vzz_1e21_V_per_m2": 1.23, "asymmetry": 0.25}, "O1": {"Vzz_1e21_V_per_m2": -4.69, "asymmetry": 0.19, "isotope": "17O", "quadrupole_coupling_size_MHz": 2.9, "highest_NQR_line_MHz": 0.865}, "O2": {"Vzz_1e21_V_per_m2": 4.54, "asymmetry": 0.17, "isotope": "17O", "quadrupole_coupling_size_MHz": 2.81, "highest_NQR_line_MHz": 0.839}}}, "ground_state": {"method": "r²SCAN+U", "program": "dft", "energy_above_hull_meV_per_atom": 25, "magnetic_order": "antiferromagnetic"}, "notes_on_the_results": {"notes": ["By Löwdin's projections, Cu's d orbitals hold 9.09 electrons, and dxy + dx²−y² − (dxz + dyz)/2 − dz² is −0.04, with z along the axis of Vzz. These counts move charge from anions to cations, so they compare only between sites with like neighbours, and to about 0.03 electron. A positive imbalance makes Vzz more positive, but uneven p orbitals, which aren't counted, often outweigh it.", "Where the asymmetry is near 1, Vzz's sign and axis say little.", "The remaining notes are on the crystal's structure and ground state.", "Another structure of this formula, one from the Materials Project in space group I-4m2, lies 6 meV per atom below the crystal."]}, "run_times": {"this_property": ["r²SCAN+U single point with electric field gradients (16 atoms, 280 k-points, spin-polarised): 9 s on 16 vCPUs (AMD EPYC).", "r²SCAN+U single point (16 atoms, 280 k-points, spin-polarised): 25 s on 16 vCPUs (Intel Xeon).", "Together these used 9.1 vCPU-minutes."]}}